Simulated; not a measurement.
{"formula": "Ca2(AsO4)Cl", "space_group": "Pbcm", "property": "lattice thermal conductivity", "of": {"temperature_K": 600}, "method": {"name": "the phonons' Boltzmann equation with three-phonon, four-phonon and isotope scattering, and wave-like tunnelling between branches, on forces from r²SCAN", "program": "The DFT code, phono3py 4.13 and FourPhonon 1.3, with our own scripts for the force constants", "known_error": "In our test of r²SCAN near 300 K on 7 crystals with such strongly damped phonons, it was typically a factor of 1.4 from the measured value, and mostly too low."}, "notes": ["The conductivity is a mean over directions, for the perfect lattice as it is at 0 K, whether or not that survives to this temperature.", "The force constants were fitted to the forces in 46 randomly displaced supercells, with Born charges found by perturbation theory with r²SCAN.", "The strongest bonds set the cubic forces' share, which says little of a loosely held atom.", "The carriers' medians are weighted by the heat that each mode carries, and that of the free path needn't be the product of the other two. These medians follow whichever modes still carry the heat, so more scattering can raise them.", "Branches are counted from the lowest at each wavevector.", "The phonons' mesh has 147 wavevectors, and a listed mode's share of the heat is that of all its equivalent wavevectors together. The modes nearest Γ also stand for the longer waves that the mesh misses, so their shares, and those of the lowest frequencies, depend on the mesh. The four-phonon rates are sampled at random, so the lifetime and share of a mode that is scattered mostly that way can be far off.", "Tunnelling between branches is in the conductivity, and is left out of the shares of the heat and of the medians.", "An element's sites are numbered in the order in which the structure lists them.", "Wavevectors q are in the reciprocal axes of the conventional cell.", "The remaining notes are on the crystal's structure and ground state.", "The gap in r²SCAN is typically 20 to 30% too narrow, by our tests."], "caution": "Some of these results are doubtful; see the notes after them.", "structure": {"cell": {"a": 6.304, "b": 7.102, "c": 11.028}, "sites": [["Ca", "4c", 0.1238, 0.25, 0], ["Ca", "4d", 0.3606, 0.5241, 0.25], ["As", "4c", 0.6275, 0.25, 0], ["O", "8e", 0.2101, 0.5667, 0.0281], ["O", "8e", 0.4676, 0.2361, 0.6231], ["Cl", "4d", 0.009, 0.8036, 0.25]], "relaxed_in": "r²SCAN", "starting_structure": "a measured one from the Crystallography Open Database"}, "values": {"conductivity_W_per_m_K": 1.4, "conductivity_by_axis_W_per_m_K": {"a": 1.2, "b": 1.8, "c": 1.3}, "isotopically_pure_conductivity_W_per_m_K": 1.4, "conductivity_in_100_nm_grains_W_per_m_K": 1.4, "conductivity_by_axis_within_one_100_nm_grain_W_per_m_K": {"a": 1.1, "b": 1.7, "c": 1.2}, "frequency_below_which_heat_is_carried_in_100_nm_grains_cm-1": {"50%": 78, "90%": 299}, "percent_of_heat_by_the_lowest_three_branches_in_100_nm_grains": 49, "lattice_thermal_diffusivity_mm2_per_s": 0.57, "isochoric_heat_capacity_MJ_per_m3_K": 2.49, "heat_carriers": {"median_free_path_nm": 3.5, "median_speed_km_per_s": 2.6, "median_lifetime_ps": 1.4, "percent_of_heat_capacity_that_carries_half_the_heat": 1.7}, "frequency_below_which_heat_is_carried_cm-1": {"50%": 74, "90%": 284}, "percent_of_heat_by_frequency_cm-1": {"0 to 50": 30, "50 to 100": 36, "100 to 150": 12, "150 to 200": 5, "200 to 250": 3, "250 to 300": 4, "300 to 350": 1, "350 to 400": 2, "400 to 450": 1, "over 450": 4}, "percent_of_heat_by_branch": {"1": 21, "2": 19, "3": 12, "4": 4, "5": 3, "6": 3, "7 to 96": 38}, "modes_that_carry_the_most_heat": [{"branch": 3, "at": "q = (0, 1/7, 0)", "equivalent_wavevectors": 2, "frequency_cm-1": 44, "speed_km_per_s": 6.2, "lifetime_ps": 5.9, "percent_of_heat": 4.1}, {"branch": 2, "at": "q = (0, 1/7, 0)", "equivalent_wavevectors": 2, "frequency_cm-1": 23, "speed_km_per_s": 3.5, "lifetime_ps": 9.2, "percent_of_heat": 2.1}, {"branch": 1, "at": "q = (1/7, 1/7, 1/3)", "equivalent_wavevectors": 8, "frequency_cm-1": 46, "speed_km_per_s": 3.1, "lifetime_ps": 2.5, "percent_of_heat": 2.0}, {"branch": 2, "at": "q = (1/7, 1/7, 1/3)", "equivalent_wavevectors": 8, "frequency_cm-1": 52, "speed_km_per_s": 3.3, "lifetime_ps": 2.2, "percent_of_heat": 2.0}, {"branch": 2, "at": "q = (0, 1/7, 1/3)", "equivalent_wavevectors": 4, "frequency_cm-1": 45, "speed_km_per_s": 3.5, "lifetime_ps": 3.1, "percent_of_heat": 1.9}, {"branch": 2, "at": "q = (1/7, 0, 0)", "equivalent_wavevectors": 2, "frequency_cm-1": 26, "speed_km_per_s": 3.3, "lifetime_ps": 7.9, "percent_of_heat": 1.9}, {"branch": 1, "at": "q = (0, 1/7, 1/3)", "equivalent_wavevectors": 4, "frequency_cm-1": 37, "speed_km_per_s": 3.1, "lifetime_ps": 4.0, "percent_of_heat": 1.9}, {"branch": 1, "at": "q = (0, 1/7, 0)", "equivalent_wavevectors": 2, "frequency_cm-1": 22, "speed_km_per_s": 3.2, "lifetime_ps": 9.3, "percent_of_heat": 1.9}], "heat_capacity_weighted_anharmonic_linewidth_percent_of_frequency": 6.0, "cubic_forces_at_classical_thermal_displacements_percent_of_harmonic": 23, "four_phonon_percent_of_heat_carrying_phonons_scattering": 17, "tunnelling_percent_of_conductivity": 41}, "ground_state": {"method": "r²SCAN", "program": "dft", "energy_above_hull_meV_per_atom": 0, "magnetic_order": "none"}, "notes_on_the_results": {"notes": ["The conductivity would be 18% higher without four-phonon scattering, and unchanged in the relaxation-time approximation.", "Our own correction for the longest sound waves, which phono3py's mesh samples poorly, gives 7% of the conductivity.", "The grains' walls are taken to scatter every phonon. The conductivity in grains includes 0.58 W/(m K) of tunnelling, which was calculated again with the walls' scattering added to the modes' widths. The values by axis within one grain include tunnelling.", "Tunnelling isn't calculated again for the mean values without four-phonon scattering and with one isotope of each element, but is held at 0.58 W/(m K).", "By the fitted force constants, the lowest optical mode at Γ is 60 cm⁻¹, with 95% of its kinetic energy on Cl; and the lowest mode of the waves that double the cell, at q = (0, 0, 1/2), is 44 cm⁻¹, moving the atoms mostly along a, with 32% of its kinetic energy on As, 31% on Ca (17% on Ca1 and 14% on Ca2), 26% on O (13% on O1 and 12% on O2) and 11% on Cl. A mode can be low because its atoms are heavy, so these shares needn't show which atom is held most loosely.", "At 600 K its phonons are strongly damped. Heat then also shifts their frequencies, which is left out, and can change the value by a third or more.", "A separate calculation of its harmonic spectrum, by frozen waves, found no imaginary mode at its own wavevectors."]}, "run_times": {"this_property": ["Drawing of randomly displaced supercells: 2 s on 4 vCPUs (AMD EPYC).", "r²SCAN single point, 50 runs: from 8 s (96 atoms, 2 k-points) to 51 s (160 atoms, 6 k-points) on 16 vCPUs (AMD EPYC), summing to 16 min.", "r²SCAN DFPT permittivity and Born charges with their ground state (32 atoms, 24 k-points, further k-points of its own for the field's response): 33 s on 16 vCPUs (AMD EPYC).", "phono3py and FourPhonon, phonon Boltzmann transport with three-phonon scattering and randomly sampled four-phonon processes, after a fit of force constants to given forces (32 atoms, 147 three-phonon q-points): 6.7 min on 16 vCPUs (AMD EPYC).", "Together these used 6.2 vCPU-hours."]}}